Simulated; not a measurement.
{"compound": "Al(iPr-amd)3", "formula": "C24H51AlN6", "g_per_mol": 450.7, "ligands_with_charges_guessed_from_their_bond_lengths": {"iPr-amd": "CC(C)N=C(C)[N-]C(C)C, bound by 2 N in the start"}, "crystal": "This packing is hypothetical. The start is the measured structure of In(iPr-amd)3 (at 110 K, Gebhard et al., 2017, doi:10.1039/C7DT01280B; COD 7043169), with its In replaced by Al. A real crystal of the compound, if there is one, may pack or join in another way, which would probably make it less volatile. Some of its sites were disordered, and only one of each was kept. As it's used here, it's in R3 and is made of molecules, with 1 C24H51AlN6 in a primitive cell.", "method": "Plane-wave PAW DFT in VASP 6.6.1, at 520 eV, without spin–orbit coupling. rev-vdW-DF2 relaxed the crystal, with its cell and in its starting symmetry unless a mode at Γ proved clearly unstable, and the free molecule. r²SCAN-D4, r²SCAN+rVV10 and, in all but the dearest crystals, PBE0-D4 are single points on those structures. The compound is taken to stay this crystal and to evaporate whole: melting, other crystal forms, the loss of a ligand and decomposition weren't calculated, so a value doesn't show that it can be sublimed. Each molecule is in a cube that keeps it over 9 Å from its images, with a dipole correction. The crystal's k-mesh is 2×2×2 for its energies, in a primitive cell of 9.5×9.5×9.5 Å. PBE0's exact exchange is cut off at 7 Å in both phases. No larger or smaller molecule was tried in the vapour. Every method shares rev-vdW-DF2's harmonic vibrations. The crystal has no thermal expansion or disorder, which overstates the entropy of sublimation and the pressure. The gas is ideal, with one conformer and any mirror image. Above its melting point the real pressure is the liquid's, which is lower. The vibrations come from finite differences, of 0.015 Å in the gas and 0.015 Å in the crystal, in a cell of 164 atoms at one k-point, with Phonopy and no dipole–dipole correction. Imaginary modes count as real, and none as under 8 cm⁻¹. By our own approximation, each group that can turn has a weak further spring, so that its entropy tends to a free rotor's and doesn't grow without limit.", "known_errors": ["In a check against measurements, rev-vdW-DF2 met our marks for enthalpies and temperatures, but missed our mark for changes between like compounds. They're mostly halides, carbonyls, cyclopentadienyls and β-diketonates, with no amide or alkoxide. Some vibrations, single points and gases' shapes were redone after its first scores.", "On 69 measured crystals the enthalpy's mean error was 13% in rev-vdW-DF2, 13% in r²SCAN-D4, 19% in r²SCAN+rVV10 and 11% in PBE0-D4, with biases of +8%, +3%, +17% and +3%. Part of that is the measurements', as two of one compound differ by 13% on average, in the 39 that have several. In rev-vdW-DF2 the change between 92 like pairs was off by 14 kJ/mol (81% of its mean size), with the right sign in 40 of the 53 changes of 10 kJ/mol or more.", "On 29, the kelvins at which a measured pressure is reached were off by 8%, 12%, 8% and 12%, in that order of methods, and the pressures by a mean 1.0, 1.6, 1.0 and 1.7 powers of ten. For the 16 metal-organics, hypothetical packings included, log10 of the calculated pressure over the measured one averaged +1.2, +1.9, +0.1 and +2.4, and 9 M(acac)3's entropies of sublimation were 12 to 20% too high, which r²SCAN+rVV10's high enthalpies offset.", "Hypothetical packings were off by 24% in 25 enthalpies and 15% in 6 temperatures, in rev-vdW-DF2. The worst temperature, ZrBr4's, was off by -44%.", "A second DFT program, our DFT code, repeated 44 early crystals' static energies on the same structures. It differed by a mean 1.5% in r²SCAN+rVV10, but was always lower in rev-vdW-DF2: by 4 to 7% for compounds with carbon, and by up to 18% for halides.", "In small crystals, 680 eV (six tested) or finer grids (five) moved the static energies by 0.6% at most. Another 3 Å on the least vacuum and the mesh's least repeat (eleven) moved them by up to 0.3%, or 2% in SbI3. A larger cell for the vibrations moved six crystals' entropies by up to 1.6%, and their lowest optical modes by up to 7%, but in 39 whose first cell had forces of over 0.04 eV/Å it moved the entropy by up to 6%, and in 17 of those a low mode by 10 to 58%. ", "For a random 30 early molecules of over 35 atoms, a longer search of the gas's shapes, from another seed, gained at most 0.6 kJ/mol (0.3% of the static energy). "], "spin": {"net_unpaired_electrons": "0", "about": "No other spin of the crystal's own molecule was calculated."}, "sublimation": [{"change": "Al(iPr-amd)3, crystal → Al(iPr-amd)3, gas", "static_energy_kJ_per_mol": {"rev-vdW-DF2": 147.1, "r²SCAN-D4": 126.6, "r²SCAN+rVV10": 152.8, "PBE0-D4": 113.7, "range": "39.1 kJ/mol, 29% of their mean size"}, "enthalpy_at_298_K_kJ_per_mol": {"rev-vdW-DF2": 143.7, "r²SCAN-D4": 123.2, "r²SCAN+rVV10": 149.3, "PBE0-D4": 110.3, "range": "39.0 kJ/mol, 30% of their mean size"}, "entropy_at_298_K_and_1_bar_J_per_mol_K": 262, "zero_point_change_kJ_per_mol": -3.4}], "vapour_pressure_over_the_crystal": {"°C": [25, 125, 175, 225], "log10_Pa": {"r²SCAN-D4": [-2.9, 2.5, 4.3, 5.7], "r²SCAN+rVV10": [-7.5, -0.9, 1.2, 2.9], "PBE0-D4": [-0.6, 4.2, 5.8, 7.0]}, "K_at_which_it_is_133_Pa_(1_Torr)": {"rev-vdW-DF2": 455, "r²SCAN-D4": 389, "r²SCAN+rVV10": 473, "PBE0-D4": 348, "range": "125 K, 30% of their mean size"}}, "parts_of_the_first_static_energy_kJ_per_mol": {"parting_the_rigid_molecules_in_rev-vdW-DF2": 151.1, "their_relaxing_in_the_gas_in_rev-vdW-DF2": -3.9, "the_D4_term_of_r²SCAN-D4": 93.4, "the_D4_term_of_PBE0-D4": 143.2}, "in_rev-vdW-DF2": {"mean_bonds_Å": {"relaxed_crystal": {"Al–N": 2.028}, "gas": {"Al–N": 2.029}}, "crystal": {"density_g_per_cm3": 1.135, "short_contacts_between_molecules_Å": {"C···H": 2.85, "C···C": 3.42, "H···H": 2.36}, "lowest_optical_modes_at_Γ_cm-1": "55 55 56 59 59 81 83 87 87 99 99 101", "space_group": "R3", "hall_symbol": "R 3", "cell_Å_and_degrees": [15.54, 15.54, 9.462, 90.0, 90.0, 120.0], "fractional_sites": "Al 0.6667 0.3333 0.3812; N 0.4337 0.6389 0.8090; N 0.4682 0.7318 0.6176; C 0.5022 0.6916 0.7112; C 0.6039 0.7022 0.7077; C 0.4573 0.6219 0.0628; C 0.6924 0.1374 0.5783; C 0.5041 0.8876 0.4999; C 0.5232 0.7588 0.3678; C 0.4463 0.5778 0.9146; C 0.5311 0.8058 0.5132; H 0.6461 0.7424 0.6136; H 0.6472 0.7419 0.8020; H 0.5979 0.6284 0.7076; H 0.3908 0.6266 0.0899; H 0.5223 0.6973 0.0694; H 0.4656 0.5750 0.1430; H 0.6879 0.1015 0.4762; H 0.6220 0.1368 0.5950; H 0.7005 0.0928 0.6625; H 0.5523 0.9430 0.4209; H 0.5128 0.9261 0.6011; H 0.7598 0.5220 0.1324; H 0.4447 0.7173 0.3344; H 0.5518 0.7068 0.3697; H 0.5651 0.8162 0.2874; H 0.5148 0.5752 0.8920; H 0.6098 0.8421 0.5477"}, "gas": {"Al(iPr-amd)3": {"search": "The learned potential OrbMol-v2 relaxed 48 shaken starts, with any groups turned, and no other isomer tried. DFT relaxed the shape that it has in the crystal's start, and the potential's lowest. They ended within 0.3 kJ/mol.", "ligand_atoms_at_bonding_distance": "Al has 6 N", "dipole_D": 0.19, "symmetry_within_0.3_Å": {"symmetry_number": 1, "is_chiral": true}, "lowest_modes_cm-1": "24 29 53 62 67 71 74 79 82 85 87 89", "structure_Å": "Al 0.030 -0.003 0.000; N -1.461 -1.122 -0.744; N -0.921 0.834 -1.611; N 1.569 -0.677 -1.141; N 1.768 1.039 0.235; N 0.210 -0.917 1.818; N -1.071 0.841 1.450; C -1.721 -0.234 -1.703; C 2.383 0.269 -0.667; C -0.630 -0.027 2.360; C -2.774 -0.435 -2.762; C 3.805 0.445 -1.136; C -1.023 0.016 3.814; C -1.356 -3.570 -0.647; C -2.926 -2.297 0.860; C 0.548 2.492 -2.648; C -1.931 2.897 -2.578; C 2.337 -2.926 -1.836; C 0.820 -1.566 -3.325; C 2.014 1.904 2.537; C 2.345 3.428 0.552; C 0.275 -3.086 3.044; C 2.305 -2.175 1.875; C -3.351 1.599 0.882; C -1.524 3.251 1.422; C -2.244 -2.327 -0.515; C -0.829 1.831 -2.672; C 1.940 -1.511 -2.280; C 2.478 1.994 1.079; C 1.027 -1.813 2.630; C -2.084 1.852 1.710; H -3.780 -0.330 -2.323; H -2.682 0.296 -3.573; H -2.707 -1.444 -3.196; H 3.813 0.794 -2.182; H 4.353 -0.508 -1.104; H 4.351 1.184 -0.538; H -0.399 -0.647 4.425; H -2.072 -0.301 3.934; H -0.938 1.038 4.213; H -0.496 -3.488 0.036; H -0.967 -3.675 -1.671; H -1.916 -4.485 -0.395; H -3.624 -1.451 0.932; H -2.171 -2.192 1.653; H -3.491 -3.227 1.032; H 0.633 3.236 -3.455; H 1.344 1.743 -2.775; H 0.712 2.997 -1.685; H -1.829 3.475 -1.647; H -2.935 2.445 -2.584; H -1.866 3.599 -3.427; H 3.191 -2.897 -1.143; H 2.619 -3.543 -2.705; H 1.497 -3.417 -1.323; H -0.088 -2.009 -2.893; H 0.571 -0.558 -3.689; H 1.133 -2.180 -4.185; H 2.582 2.614 3.158; H 2.170 0.891 2.937; H 0.946 2.145 2.619; H 1.287 3.731 0.527; H 2.749 3.511 -0.469; H 2.891 4.135 1.198; H -0.655 -2.851 3.584; H 0.903 -3.713 3.699; H 0.007 -3.679 2.156; H 2.059 -2.696 0.940; H 2.941 -2.833 2.487; H 2.878 -1.271 1.616; H -4.099 2.387 1.067; H -3.106 1.592 -0.190; H -3.800 0.629 1.142; H -1.125 3.288 0.397; H -0.706 3.504 2.113; H -2.308 4.019 1.520; H -3.042 -2.402 -1.277; H -0.932 1.332 -3.659; H 2.821 -1.068 -2.782; H 3.557 1.744 1.085; H 1.336 -1.290 3.560; H -2.376 1.821 2.777"}}}, "run_times": ["r²SCAN single point on a molecule, to choose its spin, in VASP (82 atoms): 82 s on 32 vCPUs (AMD EPYC).", "rev-vdW-DF2 relaxation of a crystal and its cell in VASP (82 atoms): 386 s on 16 vCPUs (AMD EPYC).", "rev-vdW-DF2 force constants of a crystal by finite differences in VASP, 2 runs (164 atoms): 4,419 to 5,316 s each on 16 vCPUs (AMD EPYC, Intel Xeon).", "phonons and free energies from the force constants, in Phonopy (82 atoms): 4 s on 4 vCPUs (Intel Xeon).", "single points on a crystal, up to r²SCAN+rVV10, in VASP (82 atoms): 246 s on 16 vCPUs (AMD EPYC).", "single points on a crystal, up to PBE0, in VASP (82 atoms): 874 s on 16 vCPUs (AMD EPYC).", "rev-vdW-DF2 single point on a molecule in its crystal's shape, in VASP (82 atoms): 99 s on 32 vCPUs (AMD EPYC).", "a search of a molecule's shapes, with the learned potential OrbMol-v2 (82 atoms): 720 s on 8 vCPUs (AMD EPYC).", "rev-vdW-DF2 relaxation of a molecule in VASP, 2 runs (82 atoms): 379 to 2,022 s each on 32 vCPUs (AMD EPYC).", "rev-vdW-DF2 force constants of a molecule by finite differences in VASP, 21 runs (82 atoms): 1,043 to 3,993 s each on 32 vCPUs (AMD EPYC, Intel Xeon).", "single points on a molecule, up to r²SCAN+rVV10, in VASP (82 atoms): 437 s on 32 vCPUs (AMD EPYC).", "single points on a molecule, up to PBE0, in VASP (82 atoms): 410 s on 32 vCPUs (AMD EPYC)."]}